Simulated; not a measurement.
{"formula": "Cs2ZnS2", "space_group": "Ibam", "property": "refractive index and optical absorption", "method": {"name": "r²SCAN+rVV10 by independent particles, moved to HSE06's gap, without excitons, local fields, phonons or spin–orbit coupling", "program": "dft", "known_error": "In our tests on 54 crystals with direct gaps over 1.2 eV, it missed the refractive index measured below the gap by 3% on average, while Abbe numbers were about a quarter too high, and absorption near the edge was often only half the measured."}, "notes": ["The onsets share the error of HSE06's gap. In our tests on 150 semiconductors to which it gave 1 to 4 eV, HSE06 missed the measured gap by 0.3 eV on average, and was up to about 1 eV too narrow in ionic ones.", "The remaining notes are on the crystal's structure and ground state.", "The gap in r²SCAN+rVV10 is typically 20 to 30% too narrow, by our tests."], "structure": {"cell": {"a": 7.167, "b": 13.793, "c": 6.344}, "sites": [["Cs", "8j", 0.166, 0.3507, 0], ["Zn", "4a", 0, 0, 0.25], ["S", "8j", 0.1719, 0.0928, 0]], "relaxed_in": "r²SCAN+rVV10", "starting_structure": "a calculated one, made by putting other elements into a structure from the Materials Project or the Crystallography Open Database and relaxing it with the learned potential PET-OMat"}, "values": {"refractive_index_at_long_wavelengths": 2.01, "electronic_permittivity": 4.04, "refractive_index_at_589_nm": 2.08, "refractive_index_at_589_nm_by_polarisation": {"along a": 2.05, "along b": 2.05, "along c": 2.14}, "birefringence_at_long_wavelengths": 0.075, "birefringence_at_589_nm": 0.086, "abbe_number": 19, "onset_of_direct_absorption_at_1_per_μm_eV": 3.95, "onset_above_band_gap_eV": 0.15, "onset_of_direct_absorption_at_10_per_μm_eV": 4.48, "direct_absorption_at_589_nm_per_μm": 0, "efficiency_of_an_ideal_solar_cell_0.5_μm_thick_by_direct_absorption_percent": 0.1}, "ground_state": {"method": "r²SCAN+rVV10", "program": "dft", "energy_above_hull_meV_per_atom": 0, "magnetic_order": "none"}, "notes_on_the_results": {"notes": ["Every transition is moved up by 0.58 eV, which makes the least direct gap 3.91 eV, as in HSE06. The band gap in HSE06 is 3.80 eV, and without phonons nothing is absorbed between the two.", "The transition across r²SCAN+rVV10's least direct gap, at Γ, is allowed: its Kane energy 2|p|²/m is 4.27 eV, as a mean over polarisations (6.6 along a, 6.2 along b and 0.00 along c). That is summed over the 2 transitions within about 0.03 eV of the lowest. Another strong transition lies only 0.12 eV higher, and isn't counted.", "Some polarisation reaches 1 per μm at 3.92 eV, and at 4.05 eV all of them do, a spread of 0.13 eV. By axis, it is first reached at 3.92 eV along a, 3.94 eV along b and 4.05 eV along c.", "Up to 11 eV, the mean ε₂, smoothed by 0.1 eV, has a peak of 6.0 at 6.0 eV."]}, "run_times": {"this_property": ["HSE06 single point with band energies (10 atoms, 16 k-points, bands at 6 k-points): 13 s on 16 vCPUs (Intel Xeon).", "r²SCAN+rVV10 single point with independent-particle optics (10 atoms, 48 k-points, 97 bands, k·p interpolation between the k-points): 54 s on 4 vCPUs (Intel Xeon).", "r²SCAN+rVV10 single point with independent-particle optics (10 atoms, 48 k-points, 1 k-point for the optics, 23 empty bands): 40 s on 4 vCPUs (Intel Xeon).", "Together these used 9.7 vCPU-minutes."]}}